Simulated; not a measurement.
{"formula": "Ca4GeP4", "space_group": "P4_2/nmc", "property": "point defect", "of": {"defect": "interstitial H"}, "method": {"name": "HSE06 supercell at one k-point, with the atoms held where r²SCAN left them after a search in PBEsol, and corrected for its size", "program": "VASP 6.6.1, with our DFT code for the band gap and the permittivities, and pydefect 0.10.1 for the correction", "known_error": "Hydrogen's levels were 0.09 eV from measured ones on average in eight semiconductors."}, "notes": ["Only its likeliest places were calculated, so a lower one may have been missed. Only the nearest neighbours are listed, so longer bonds may be left out.", "A shallow level's depth isn't the hybrid's own, since the model takes its mass and permittivity from the study in r²SCAN."], "caution": "Some of these results are doubtful; see the notes after them.", "values": {"host_band_gap_eV": 0.81, "stable_charges": [1, 0], "transition_levels": [{"charges": "+1/0", "above_valence_band_eV": 0.78, "below_conduction_band_eV": 0.03, "kind": "shallow donor"}]}, "structure": {"origin_choice": 2, "cell": {"a": 8.295, "c": 6.191}, "sites": [["Ca", "8g", 0.25, 0.0184, 0.5696], ["Ge", "2a", 0.75, 0.25, 0.75], ["P", "8g", 0.25, 0.517, 0.0369]], "relaxed_in": "r²SCAN", "starting_structure": "a calculated one from the Alexandria database"}, "ground_state": {"method": "r²SCAN", "program": "our DFT code", "energy_above_hull_meV_per_atom": 26, "magnetic_order": "none"}, "notes_on_the_results": {"notes": ["Charges from +1 to −1 were calculated, in a supercell of 54 atoms whose images lie 10.4 Å apart. There, at one mean-value k-point, away from Γ, VASP relaxed ten defect structures with PBEsol, and then, with r²SCAN, the best at each charge that the defect held. A relaxation stops, often at its first step in the second functional, once it is predicted to gain under 4 meV more in the first or 8 meV in the second, and that gain is counted. One that runs out of steps may have up to 50 meV left. The size correction (after Kumagai and Oba) uses a static permittivity of 15.6 to 17.4 by axis, from our DFT code's perturbation theory with r²SCAN. That functional gives this crystal a direct gap of only 0.42 eV, so the permittivity is a rough one, from a coarse k-mesh that avoids the points of high symmetry.", "VASP then ran HSE06 on two of the defect's structures and on the perfect cell, with the atoms held. Those are the states that were stable in r²SCAN or might become so, and the hybrid hasn't tested any other charge. The valence-band top is the perfect cell's highest level, moved by r²SCAN's step from its k-point to the true top, and the gap of 0.8 eV is HSE06's by our DFT code.", "As the Fermi level rises through the gap, the defect's charge goes from +1 to 0. (+1/0) is shallow: no deeper state of its electron was found, and a hydrogen-like model with a calculated band mass of 0.52 free-electron masses binds it by roughly 0.027 eV. No negative state was found to be stable in the gap.", "Counting from the valence-band top, the study from r²SCAN's energies, in the same gap, has (+1/0) shallow, about 0.027 eV from the conduction-band bottom by a hydrogen-like model.", "At a charge of +1, it has 1 P at 1.42 Å.", "In HSE06 some of the charge is in a band at a charge of 0, so that state is left out.", "These further numbers aren't settled. A state at a charge of 0 isn't counted, since some of the charge is in a band. If it is counted, then by HSE06's own states, at +1 and 0, (+1/0) lies 0.22 eV inside the conduction band. The energy of so spread an electron depends on the cell. At its one k-point, the perfect crystal's lowest empty level lies 0.44 eV above the conduction-band bottom, and the electron gains up to 0.10 eV by exchange with itself.", "The remaining notes are on the crystal's structure and ground state.", "The crystal lies 26 meV per atom above another structure of this formula, one built by analogy with a form of Ca₄SiP₄, in space group P-43n.", "In r²SCAN, a gap as narrow as this crystal's is often half the real one, or less."]}, "run_times": {"this_property": ["Our DFT code, r²SCAN single point (18 atoms, 24 k-points): 12 s on 4 vCPUs (AMD EPYC).", "Our DFT code, HSE06 single point with band energies (18 atoms, 54 k-points, bands at 2 k-points): 2.9 min on 16 vCPUs (AMD EPYC).", "Our DFT code, r²SCAN single point with band energies (18 atoms, 54 k-points, bands at 4 k-points): 13 s on 4 vCPUs (AMD EPYC).", "Our DFT code, r²SCAN DFPT permittivity and Born charges with their ground state (18 atoms, 36 k-points): 2.4 min on 16 vCPUs (AMD EPYC).", "Our DFT code, r²SCAN DFPT Γ-point phonons with their ground state (18 atoms, 36 k-points): 11 min on 16 vCPUs (AMD EPYC).", "pydefect, finite-size charge corrections, 11 runs: 1 to 2 s each on 4 vCPUs, summing to 21 s.", "Its runs, timed or not, include those on the perfect crystal, and the semilocal search for the defect's structures."]}}